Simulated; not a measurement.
{"formula": "Ag2GeO3", "space_group": "P2_12_12_1", "property": "electronic permittivity and Born charges", "method": {"name": "HSE06 perturbation theory, with the ions held, on the structure from r²SCAN", "program": "dft", "known_error": "In our tests of HSE06 on 19 crystals without moments, the electronic permittivity was typically 2% from the measured one, and at worst 35% too low."}, "notes": ["The structure's stability wasn't tested in HSE06.", "The remaining notes are on the crystal's structure and ground state.", "r²SCAN puts Cu's and Ag's filled d levels too high, so such a compound's gap is typically 0.8 to 1.5 eV too narrow, and can close."], "caution": "Some of these results are doubtful; see the notes after them.", "structure": {"cell": {"a": 4.655, "b": 6.985, "c": 10.569}, "sites": [["Ag", "4a", 0.0174, 0.1039, 0.2729], ["Ag", "4a", 0.0905, 0.1292, 0.6245], ["Ge", "4a", 0.019, 0.6319, 0.5646], ["O", "4a", 0.1516, 0.9154, 0.959], ["O", "4a", 0.1945, 0.6436, 0.7107], ["O", "4a", 0.2279, 0.3282, 0.9404]], "relaxed_in": "r²SCAN", "starting_structure": "a calculated one from the Materials Project"}, "values": {"electronic_permittivity": null, "refractive_index": null, "principal_refractive_indices": null, "birefringence": null, "reflectance_below_the_gap": null, "electronic_polarisability_Å3_per_formula_unit": null, "electronic_permittivity_tensor": null, "born_charges_e": null}, "ground_state": {"method": "r²SCAN", "program": "dft", "energy_above_hull_meV_per_atom": 15, "magnetic_order": "none"}, "notes_on_the_results": {"notes": ["The numbers that follow are only as calculated, and are too unsure to count as results. The response to a field didn't converge with the k-points of our usual mesh, and a run on a finer one gave no result.", "Electronic permittivity ε∞, with the ions held: 4.23 along a, 4.35 along b and 4.24 along c, with a mean of 4.27. Well below the gap and above the vibrations, the mean gives a refractive index of 2.068, and the birefringence is 0.030.", "Born charges in e, as means over directions: Ag1 +1.36 (principal values +0.82, +1.47 and +1.78), Ag2 +1.19 (principal values +0.71, +1.08 and +1.76), Ge +3.27, O1 −1.87 (principal values −2.20, −1.96 and −1.44), O2 −1.90 (principal values −2.20, −1.85 and −1.67), O3 −2.04 (principal values −2.98, −1.72 and −1.43).", "Where the gap without exact exchange is narrow or closed, as it is here, HSE06's electronic permittivity can be far off."]}, "run_times": {"this_property": ["HSE06 single point (24 atoms, 24 k-points): 57 s on 16 vCPUs (AMD EPYC).", "HSE06 DFPT permittivity and Born charges with their ground state (24 atoms, 24 k-points): 21 min on 32 vCPUs (AMD EPYC).", "HSE06 DFPT permittivity and Born charges with their ground state, unfinished (24 atoms, 108 k-points): 10 h on 32 vCPUs (AMD EPYC).", "Together these used 332 vCPU-hours."]}}